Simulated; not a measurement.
{"material": "amorphous SiO₂/largely crystalline HfO₂ with an oxide layer of 75% Ti and 25% Be", "family": "dipole layers between amorphous silica and largely crystalline hafnia", "design": {"dopant": "Ti", "codopant": "Be", "share": 25}, "added_cations_1e14_per_cm2": {"Be": 1.81, "Ti": 5.44}, "method": "Learned potentials made this structure. NEP89 quenched the two films, and PET-MAD relaxed them, and then, with every mass set to 25 u, melted the middle of the stack at 5000 K, held it at 3200 K for 4.5 ps, cooled it to 1400 K in 9 ps and then to 100 K, and relaxed it. r²SCAN at 500 eV (PAW, Γ point, dipole correction) then relaxed it for up to 12 steps, towards 0.12 eV/Å. Atoms tagged 0 stayed where the potentials put them, and those tagged 2 moved as one body. The undoped stacks' and crystalline oxides' values were calculated beforehand in the DFT code, with the same PAW files. A threshold shift is the vacuum step of a blank, which is the same stack with a layer of HfO₂, less this stack's.", "check_against_measurements": "This method missed its check: for six elements, differences between mean shifts were 0.32 V off, where 0.25 was allowed and predicting no change gives 0.44. That supports a large change's direction, and not its size. The other quantities are unchecked. No measured shift was compared for Be. Measured with Ti alone, in other stacks: about +0.25 V for 1 nm of its oxide (Maeng et al., Applied Physics Letters 96, 082905, 2010).", "limits": "There is no silicon channel, gate metal or fixed charge, and the layer was put at the interface by hand. The potentials have no explicit long-range electrostatics. PET-MAD's energies favour large dipoles more than r²SCAN's do, so it probably exaggerates differences between layers. The slab's free faces can set its gap. The melt's height is fixed by an assumed volume for each oxide, which the added thickness mostly repeats.", "note": "This is one small glass. Its step scatters from glass to glass by 0.6 to 1.2 V, depending on the layer, so only the mean of many is a prediction. A state's shares are as the DFT code divides it among the atoms, and another division would give other shares.", "zero_of_the_shifts": "The blank only adds HfO₂ to HfO₂, which should shift nothing, yet its vacuum step lies 0.26 ± 0.05 V from that of the stack with no layer, for an unknown cause. So the zero of these shifts is unsure by about that much, and those from the blank were mostly more negative than the measured ones. This layer's mean shift is negative from the blank and positive from the stack with no layer, so the calculation doesn't show which way it moves a threshold.", "threshold_shift_of_all_cells_V": {"mean": -0.066, "standard_error": 0.066, "cells": 126, "mean_from_the_stack_with_no_layer": 0.199}, "r2SCAN": {"vacuum_step_hafnia_less_silica_eV": -1.444, "slab_gap_eV": 3.001, "highest_filled_state_shares": {"Si": 0.0, "O": 0.93, "Hf": 0.06, "Ti": 0.01, "Be": 0.0}, "lowest_empty_state_shares": {"Si": 0.0, "O": 0.18, "Hf": 0.03, "Ti": 0.79, "Be": 0.0}, "threshold_shift_V": 0.051, "largest_force_left_eV_per_angstrom": 0.111, "dopants": {"Be": {"effective_coordination_number": 2.89, "oxygen_bond_angstrom": 1.556, "share_of_its_oxygens_on_Si": 0.67, "share_of_its_oxygens_on_Hf": 0.67}, "Ti": {"effective_coordination_number": 4.52, "oxygen_bond_angstrom": 1.885, "share_of_its_oxygens_on_Si": 0.25, "share_of_its_oxygens_on_Hf": 0.71}}, "Si_O_Si_bridges": 43, "oxygens_on_one_Si": 10, "O_O_bonds": 0}, "structure_from_the_learned_potentials": {"cell_angstrom": [10.5, 10.5, 29.0], "elements": "Si O O O O O O O O O Si Si O Si O O O O O Si O O Si Si Si O O Si O O O O O Si Si Si Si O O O Si O Si O O Si O Si O O O O O O O Si Si O O Si O Si Si O O Si O O O O O Si Hf Hf O Hf Hf O O O Hf O Hf O O O O O O O O O O O Hf Hf O O O O O O O O O O O Hf O O O Hf O Hf Hf O Hf O O Hf O Hf Hf O O Hf O O Hf O O Hf Hf O Hf O O O Hf O Hf O O Hf O O O O O Ti Ti Ti Ti Be O O Ti O O O O O O Be Ti O", "tags": "0100100000001111101000011001101000111101010101101010101100100110000111101112121222122222222111221122211212211212121112121222111221112121111212211111111111111111111111", "positions_angstrom": [[1.001, 0.464, 6.45], [0.754, 9.06, 10.025], [0.733, 9.462, 5.823], [10.414, 1.648, 6.108], [2.994, 8.111, 11.172], [9.079, 9.995, 8.787], [3.467, 5.588, 7.662], [7.79, 6.24, 5.461], [2.524, 7.428, 5.836], [0.857, 7.606, 7.774], [3.625, 1.691, 6.913], [9.263, 5.832, 6.044], [0.75, 2.207, 12.735], [4.547, 8.377, 10.843], [7.336, 3.295, 12.463], [6.813, 5.901, 12.46], [7.87, 8.278, 13.062], [1.061, 4.887, 8.011], [9.302, 0.686, 12.45], [0.24, 6.236, 8.404], [2.949, 3.075, 7.4], [9.174, 3.035, 8.141], [0.988, 7.881, 6.172], [8.079, 6.66, 13.174], [4.098, 3.315, 10.771], [4.939, 6.402, 5.513], [7.831, 2.153, 6.083], [0.318, 0.886, 11.914], [0.069, 6.328, 9.982], [4.55, 7.909, 7.594], [4.813, 1.964, 10.241], [6.599, 3.22, 8.141], [0.977, 0.293, 8.055], [2.572, 4.368, 8.274], [6.812, 4.567, 11.566], [0.089, 10.33, 9.287], [0.211, 6.139, 11.597], [7.514, 9.085, 10.642], [10.41, 6.859, 5.452], [3.709, 9.568, 15.915], [3.802, 6.824, 6.628], [7.949, 2.104, 10.204], [9.294, 2.764, 6.517], [7.687, 4.63, 10.143], [5.089, 1.95, 6.245], [6.885, 9.162, 12.147], [3.018, 4.001, 9.783], [7.906, 3.385, 9.118], [3.204, 2.943, 12.115], [3.947, 0.714, 8.147], [4.072, 1.471, 16.392], [9.305, 6.053, 7.668], [0.226, 1.084, 10.317], [6.349, 5.993, 7.623], [1.083, 4.866, 11.904], [3.361, 2.683, 13.741], [7.565, 9.588, 9.117], [6.233, 4.165, 5.687], [0.777, 7.543, 12.2], [6.339, 5.727, 6.017], [6.504, 0.295, 8.892], [4.978, 0.606, 9.362], [1.508, 8.732, 11.422], [2.498, 0.951, 6.002], [7.126, 8.416, 8.098], [6.422, 2.822, 6.554], [9.533, 4.225, 5.792], [9.265, 6.04, 12.278], [5.36, 7.323, 9.877], [5.254, 4.347, 11.152], [4.504, 9.857, 10.219], [5.906, 7.376, 8.329], [1.697, 3.108, 19.393], [8.836, 8.055, 19.36], [1.858, 4.733, 18.059], [8.849, 7.077, 23.12], [5.52, 7.951, 19.468], [1.846, 8.331, 21.535], [3.602, 9.474, 19.844], [1.849, 0.356, 21.73], [3.598, 9.743, 22.019], [5.348, 8.331, 21.537], [7.192, 6.08, 16.298], [0.101, 5.927, 23.543], [3.598, 3.12, 23.49], [8.848, 5.604, 21.734], [0.098, 8.367, 23.492], [5.347, 3.081, 21.534], [7.094, 3.119, 23.49], [7.098, 8.37, 23.495], [3.6, 0.68, 23.544], [5.334, 3.818, 17.859], [3.644, 3.958, 19.821], [0.456, 0.355, 16.14], [3.599, 4.492, 22.019], [0.098, 9.742, 22.022], [2.762, 1.235, 14.229], [10.491, 4.332, 19.802], [0.099, 3.119, 23.488], [7.097, 0.68, 23.548], [1.849, 3.082, 21.534], [7.197, 7.021, 19.785], [3.592, 6.888, 19.453], [3.599, 5.929, 23.546], [6.667, 1.677, 16.517], [8.848, 8.331, 21.537], [5.35, 0.356, 21.73], [0.155, 0.233, 18.151], [8.844, 1.577, 17.687], [5.347, 5.606, 21.73], [5.577, 6.593, 17.737], [7.098, 9.742, 22.024], [6.676, 0.258, 12.439], [1.85, 7.076, 23.117], [5.6, 2.846, 19.558], [7.147, 4.141, 19.93], [7.11, 0.305, 18.221], [8.847, 0.355, 21.734], [5.41, 8.478, 12.203], [5.349, 1.827, 23.117], [8.682, 6.702, 17.613], [8.848, 1.828, 23.119], [5.348, 7.077, 23.12], [7.097, 5.93, 23.544], [1.808, 9.384, 17.945], [3.617, 0.027, 17.939], [8.833, 9.578, 18.002], [0.099, 0.68, 23.544], [1.85, 1.829, 23.117], [0.434, 5.738, 16.228], [0.126, 9.442, 19.898], [1.915, 8.134, 19.463], [7.097, 4.493, 22.019], [0.049, 1.79, 19.525], [0.099, 4.493, 22.018], [7.025, 9.513, 19.857], [3.219, 6.805, 16.694], [0.205, 6.974, 19.099], [8.873, 2.994, 19.393], [1.851, 5.607, 21.727], [0.638, 1.807, 14.928], [3.594, 8.37, 23.489], [8.848, 3.081, 21.535], [3.913, 5.354, 18.056], [8.967, 4.102, 17.602], [4.837, 2.933, 14.263], [6.887, 4.128, 15.839], [5.433, 9.167, 17.758], [1.012, 3.013, 16.428], [1.843, 4.544, 16.041], [10.215, 5.592, 17.868], [5.188, 2.938, 16.124], [4.597, 7.921, 16.367], [1.476, 3.624, 12.573], [8.31, 6.302, 14.715], [3.68, 4.308, 16.21], [7.801, 1.621, 11.934], [5.861, 7.266, 15.318], [1.33, 10.138, 12.26], [5.145, 1.058, 18.781], [2.262, 1.437, 18.474], [9.221, 2.418, 14.915], [7.33, 1.658, 19.668], [3.581, 0.459, 15.304], [8.212, 2.8, 16.308], [2.106, 3.712, 14.168]]}, "structure_after_r2SCAN": {"cell_angstrom": [10.5, 10.5, 29.0], "elements": "Si O O O O O O O O O Si Si O Si O O O O O Si O O Si Si Si O O Si O O O O O Si Si Si Si O O O Si O Si O O Si O Si O O O O O O O Si Si O O Si O Si Si O O Si O O O O O Si Hf Hf O Hf Hf O O O Hf O Hf O O O O O O O O O O O Hf Hf O O O O O O O O O O O Hf O O O Hf O Hf Hf O Hf O O Hf O Hf Hf O O Hf O O Hf O O Hf Hf O Hf O O O Hf O Hf O O Hf O O O O O Ti Ti Ti Ti Be O O Ti O O O O O O Be Ti O", "tags": "0100100000001111101000011001101000111101010101101010101100100110000111101112121222122222222111221122211212211212121112121222111221112121111212211111111111111111111111", "positions_angstrom": [[1.001, 0.464, 6.45], [0.765, 9.072, 10.043], [0.733, 9.462, 5.823], [10.414, 1.648, 6.108], [3.015, 8.13, 11.181], [9.079, 9.995, 8.787], [3.467, 5.588, 7.662], [7.79, 6.24, 5.461], [2.524, 7.428, 5.836], [0.857, 7.606, 7.774], [3.625, 1.691, 6.913], [9.263, 5.832, 6.044], [0.926, 2.212, 12.779], [4.569, 8.394, 10.855], [7.38, 3.316, 12.463], [6.875, 5.907, 12.503], [7.933, 8.29, 13.043], [1.061, 4.887, 8.011], [9.368, 0.797, 12.506], [0.24, 6.236, 8.404], [2.949, 3.075, 7.4], [9.174, 3.035, 8.141], [0.988, 7.881, 6.172], [8.162, 6.676, 13.177], [4.166, 3.356, 10.754], [4.939, 6.402, 5.513], [7.831, 2.153, 6.083], [0.384, 0.927, 11.952], [0.108, 6.327, 9.985], [4.55, 7.909, 7.594], [4.842, 1.989, 10.224], [6.599, 3.22, 8.141], [0.977, 0.293, 8.055], [2.572, 4.368, 8.274], [6.875, 4.594, 11.567], [0.093, 10.339, 9.302], [0.262, 6.129, 11.597], [7.526, 9.091, 10.642], [10.41, 6.859, 5.452], [4.041, 9.786, 16.028], [3.802, 6.824, 6.628], [7.958, 2.108, 10.202], [9.294, 2.764, 6.517], [7.736, 4.646, 10.136], [5.089, 1.95, 6.245], [6.919, 9.169, 12.153], [3.048, 4.012, 9.783], [7.906, 3.385, 9.118], [3.356, 3.007, 12.15], [3.947, 0.714, 8.147], [4.357, 1.692, 16.486], [9.305, 6.053, 7.668], [0.252, 1.088, 10.347], [6.349, 5.993, 7.623], [1.135, 4.854, 11.908], [3.575, 2.811, 13.775], [7.565, 9.588, 9.117], [6.233, 4.165, 5.687], [0.812, 7.536, 12.206], [6.339, 5.727, 6.017], [6.504, 0.295, 8.892], [4.983, 0.618, 9.363], [1.527, 8.742, 11.437], [2.498, 0.951, 6.002], [7.126, 8.416, 8.098], [6.422, 2.822, 6.554], [9.533, 4.225, 5.792], [9.305, 6.026, 12.248], [5.371, 7.339, 9.881], [5.326, 4.394, 11.106], [4.522, 9.884, 10.248], [5.906, 7.376, 8.329], [2.035, 3.304, 19.51], [9.174, 8.247, 19.461], [2.174, 4.88, 18.126], [9.193, 7.256, 23.226], [5.862, 8.121, 19.578], [2.189, 8.511, 21.641], [3.938, 9.659, 19.948], [2.192, 0.536, 21.836], [3.942, 9.923, 22.125], [5.692, 8.511, 21.643], [7.505, 6.277, 16.4], [0.445, 6.107, 23.649], [3.942, 3.3, 23.596], [9.192, 5.784, 21.839], [0.442, 8.546, 23.598], [5.69, 3.26, 21.64], [7.438, 3.299, 23.595], [7.441, 8.549, 23.601], [3.943, 0.86, 23.65], [5.55, 3.972, 17.944], [3.972, 4.173, 19.946], [0.729, 0.496, 16.246], [3.942, 4.672, 22.125], [0.442, 9.921, 22.127], [3.029, 1.356, 14.308], [10.819, 4.525, 19.909], [0.443, 3.298, 23.594], [7.441, 0.859, 23.654], [2.192, 3.261, 21.64], [7.547, 7.204, 19.881], [3.923, 7.064, 19.574], [3.943, 6.109, 23.652], [6.953, 1.883, 16.618], [9.191, 8.511, 21.643], [5.694, 0.535, 21.835], [0.469, 0.406, 18.253], [9.146, 1.772, 17.785], [5.691, 5.786, 21.836], [5.916, 6.746, 17.84], [7.442, 9.922, 22.129], [6.736, 0.26, 12.466], [2.194, 7.256, 23.223], [5.92, 3.049, 19.656], [7.475, 4.327, 20.01], [7.432, 0.51, 18.33], [9.191, 0.535, 21.84], [5.443, 8.487, 12.211], [5.693, 2.006, 23.223], [9.022, 6.909, 17.681], [9.192, 2.007, 23.225], [5.692, 7.256, 23.225], [7.44, 6.11, 23.649], [2.144, 9.597, 18.063], [3.948, 0.24, 18.053], [9.166, 9.774, 18.112], [0.443, 0.859, 23.65], [2.193, 2.008, 23.223], [0.753, 5.877, 16.308], [0.463, 9.622, 20.002], [2.259, 8.332, 19.569], [7.441, 4.672, 22.125], [0.383, 1.985, 19.595], [0.443, 4.672, 22.124], [7.367, 9.689, 19.955], [3.543, 7.066, 16.857], [0.554, 7.166, 19.179], [9.201, 3.186, 19.491], [2.195, 5.786, 21.833], [0.901, 1.907, 15.002], [3.938, 8.55, 23.595], [9.191, 3.261, 21.641], [4.208, 5.562, 18.142], [9.302, 4.292, 17.69], [5.039, 3.114, 14.313], [7.153, 4.325, 15.971], [5.761, 9.35, 17.875], [1.359, 3.104, 16.488], [2.132, 4.655, 16.102], [10.546, 5.779, 17.958], [5.463, 3.162, 16.175], [4.926, 8.156, 16.479], [1.605, 3.659, 12.624], [8.498, 6.374, 14.716], [3.977, 4.562, 16.229], [7.838, 1.641, 11.94], [6.205, 7.503, 15.439], [1.355, 10.143, 12.286], [5.484, 1.246, 18.899], [2.634, 1.649, 18.618], [9.506, 2.586, 15.026], [7.658, 1.854, 19.776], [3.879, 0.664, 15.411], [8.495, 2.98, 16.412], [2.298, 3.815, 14.191]]}, "run_times": ["melt and quench of 2 cells with the learned potential PET-MAD, 64 runs (166 atoms): 2,324 to 5,666 s each on 4 vCPUs (AMD EPYC, Intel Xeon).", "r²SCAN relaxation, 128 runs (166 atoms): 115 to 806 s each on 16 vCPUs (AMD EPYC, Intel Xeon).", "HSE06 single point, 4 runs (166 atoms): 637 to 804 s each on 16 vCPUs (AMD EPYC, Intel Xeon)."]}